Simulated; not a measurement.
{"material": "In on α-Ga₂O₃(0001)", "family": "contacts to zinc oxide and gallium oxide", "design": {"semiconductor": "alpha-Ga2O3", "face": "(0001)", "contact": "In"}, "name": "In on α-Ga₂O₃(0001)", "semiconductor": "alpha-Ga2O3", "semiconductor_face": "(0001)", "contact": "In", "contact_structure": "body-centred tetragonal", "contact_space_group": "I4/mmm", "spin": "none, so any magnetic order is left out", "terminating_element": null, "segregated_element": null, "method": "Periodic cells of alternating semiconductor and contact, each with two interfaces and its own orientation of the contact, which takes the strain. The learned potential PET-MAD chose each cell's endings and arrangement. Our DFT code then relaxed all but the semiconductor's middle in r²SCAN (PAW, 480 eV). A barrier joins r²SCAN's Fermi level to the bulk's HSE06 band edges through the electrostatic potential in that middle, with spin–orbit coupling in the valence edge. It and the interface energy are means of the cell's two interfaces. The interface energy is against the bulk semiconductor and the strained contact, whose strain energy is the learned potential's, at the chemical potentials given, which are in the middle of any range that is left free, and against the pure element for any added atoms. That with no reservoir has each cell at the potentials that favour it least, of those that the two crystals allow. A relaxation has settled once its forces are under 0.12 eV/Å and the next step promises under 0.03 eV, or once they are under 0.35 eV/Å and two steps have gained under 0.03 eV.", "check_against_measurements": {"summary": "This method failed its comparison with measurements on such contacts. Against published electron barriers of 28 contacts on ZnO and β-Ga₂O₃, it was 0.57 eV off (root mean square), and 0.28 eV too low on average. The difference between two contacts was 0.75 eV off, which is worse than the 0.25 eV of predicting none, as it makes barriers vary with the metal far more than measured ones do. Compounds and interface energies are unchecked. That comparison came before the search was made to favour stoichiometric faces, and a rerun of most of its cases was still worse than predicting none. The calculated gaps of ZnO and β-Ga₂O₃ are only 2.50 and 4.19 eV, against a measured 3.35 (as quoted in Allen's thesis, University of Canterbury, 2008) and 4.88 (as quoted by Mock et al., Physical Review B 96, 245205, 2017), so hole barriers are probably too low. So these values are this method's, and aren't known to be a real contact's.", "properties": {}}, "notes": ["every interface is clean and at 0 K; the search lets the outer 3 to 4 Å of each crystal mix, which for a reactive metal can take up most or all of the contact, as that may be only 11 Å thick", "the search is short and can miss the lowest arrangement, and the barriers have no image lowering or band bending", "the k-mesh is shifted to leave out the zone's centre, so states at a band's very edge aren't sampled; a negative barrier means that the Fermi level lies in the band, and its size is rough", "VASP supplied the band edges' small steps from the k-mesh to the true extrema, and the spin–orbit shift", "in choosing the cells, any more or less O than a stoichiometric face has was priced at whichever end of the semiconductor's range of chemical potentials favours it least"], "caution": "Some of these results are doubtful; see the notes after them.", "electron_barrier_eV": 1.25, "hole_barrier_eV": 3.37, "hse06_band_gap_eV": 4.62, "interface_energy_J_per_m2": 0.83, "interface_energy_with_no_reservoir_J_per_m2": 0.83, "values_are": "means over the cells", "cells_without_a_result": 0, "barrier_standard_error_eV": 0.16, "barrier_standard_error_is": "from the 0.27 eV by which such a contact's cells usually scatter", "chemical_potentials_against_the_elements_eV": {"Ga": -2.59, "O": -1.72, "In": 0.0}, "cells": [{"contact_face": "(110)", "contact_strains_percent": [-0.4, -5.9], "area_angstrom2": 43.0, "formula": "Ga36In27O54", "electron_barrier_eV": 0.96, "hole_barrier_eV": 3.67, "interface_energy_J_per_m2": 0.76, "k_mesh": [6, 4, 1], "largest_force_eV_per_angstrom": 0.075, "relaxation_settled": true, "thickest_mixed_layer_angstrom": 0.0, "contact_atoms": 27, "contact_atoms_over_3.6_angstrom_from_the_semiconductors": 19, "structure_from_the_learned_potential": {"lattice_angstrom": [[4.984, 0.0, 0.0], [0.0, 8.633, 0.0], [-1.656, 1.589, 37.864]], "species": ["In", "In", "In", "In", "In", "In", "In", "In", "In", "In", "Ga", "Ga", "O", "O", "O", "O", "O", "O", "Ga", "Ga", "Ga", "Ga", "O", "O", "O", "O", "O", "O", "Ga", "Ga", "Ga", "Ga", "O", "O", "O", "O", "O", "O", "Ga", "Ga", "Ga", "Ga", "O", "O", "O", "O", "O", "O", "Ga", "Ga", "Ga", "Ga", "O", "O", "O", "O", "O", "O", "Ga", "Ga", "Ga", "Ga", "O", "O", "O", "O", "O", "O", "Ga", "Ga", "Ga", "Ga", "O", "O", "O", "O", "O", "O", "Ga", "Ga", "Ga", "Ga", "O", "O", "O", "O", "O", "O", "Ga", "Ga", "Ga", "Ga", "O", "O", "O", "O", "O", "O", "Ga", "Ga", "In", "In", "In", "In", "In", "In", "In", "In", "In", "In", "In", "In", "In", "In", "In", "In", "In"], "cartesian_positions_angstrom": [[1.604, 0.736, -16.002], [0.835, 4.953, -15.978], [3.382, 6.88, -15.323], [4.058, 2.495, -15.285], [2.364, 4.352, -13.444], [5.142, 0.017, -13.426], [-0.036, 2.915, -12.341], [2.559, 7.227, -12.342], [2.492, 1.453, -10.844], [5.001, 5.76, -10.832], [4.973, 2.874, -9.58], [2.505, 7.198, -9.584], [1.685, 0.137, -9.016], [1.764, 2.793, -9.021], [4.022, 1.384, -9.006], [1.538, 5.71, -9.017], [4.268, 7.105, -9.002], [4.176, 4.457, -9.011], [0.005, -0.001, -8.097], [2.49, 4.317, -8.102], [2.494, 1.437, -7.624], [4.982, 5.757, -7.619], [3.46, 0.001, -6.756], [0.766, 1.323, -6.761], [3.257, 2.993, -6.764], [0.766, 7.309, -6.757], [3.255, 5.638, -6.756], [0.966, 4.319, -6.761], [0.001, 2.878, -5.892], [2.494, 7.195, -5.89], [4.985, -0.001, -5.292], [2.493, 4.317, -5.294], [1.737, 8.506, -4.501], [4.227, 1.569, -4.504], [1.515, 2.877, -4.503], [4.23, 4.188, -4.504], [1.734, 5.884, -4.502], [4.007, 7.192, -4.502], [2.492, 1.439, -3.657], [0.0, 5.755, -3.657], [0.0, 2.878, -3.064], [2.492, 7.194, -3.064], [0.757, 4.445, -2.24], [3.249, 2.75, -2.24], [0.979, 1.439, -2.24], [3.249, 0.128, -2.24], [0.757, 7.066, -2.24], [3.471, 5.755, -2.24], [2.492, 4.316, -1.417], [0.0, 0.0, -1.417], [2.492, 1.439, -0.823], [0.0, 5.755, -0.823], [4.228, 1.311, 0.0], [1.736, 3.006, 0.0], [4.005, 4.316, 0.0], [1.736, 5.627, 0.0], [4.228, 7.322, 0.0], [1.513, 8.633, 0.0], [0.0, 2.878, 0.823], [2.492, 7.194, 0.823], [2.492, 4.316, 1.417], [4.984, 8.633, 1.417], [3.249, 5.884, 2.24], [0.757, 4.188, 2.24], [3.471, 2.878, 2.24], [0.757, 1.567, 2.24], [3.249, 8.505, 2.24], [0.979, 7.194, 2.24], [0.0, 5.755, 3.064], [2.492, 1.439, 3.064], [0.0, 2.878, 3.657], [2.492, 7.194, 3.657], [1.735, 2.751, 4.505], [4.231, 4.443, 4.509], [1.515, 5.755, 4.509], [4.226, 7.061, 4.504], [1.737, 0.129, 4.501], [4.005, 1.444, 4.503], [2.493, 4.316, 5.298], [4.983, 8.633, 5.284], [0.001, 5.751, 5.892], [2.492, 1.444, 5.888], [3.457, 8.633, 6.745], [0.768, 1.329, 6.757], [0.763, 7.31, 6.755], [3.256, 5.637, 6.766], [3.255, 2.999, 6.769], [0.963, 4.314, 6.778], [2.492, 7.199, 7.608], [4.982, 2.874, 7.635], [4.983, 0.007, 8.084], [2.495, 4.317, 8.108], [4.271, 1.532, 8.995], [1.681, 8.503, 8.998], [4.015, 7.254, 9.0], [1.764, 5.845, 9.017], [1.549, 2.925, 9.046], [4.18, 4.186, 9.036], [2.516, 1.429, 9.582], [4.975, 5.773, 9.574], [2.444, 7.218, 10.809], [0.096, 2.939, 10.877], [2.93, 1.34, 12.291], [4.914, 6.061, 12.332], [2.362, 4.266, 12.989], [4.6, 8.438, 14.161], [1.737, 1.824, 15.043], [2.097, 6.765, 14.975], [4.739, 4.286, 14.951], [4.24, 1.962, 17.018], [1.842, 8.562, 17.624], [4.441, 6.591, 17.081], [2.034, 4.366, 17.276], [4.507, 4.351, 19.453], [2.135, 2.272, 19.721], [4.418, 8.706, 19.694], [1.829, 6.372, 19.888]]}, "structure_relaxed_in_r2scan": {"lattice_angstrom": [[4.984, 0.0, 0.0], [0.0, 8.633, 0.0], [-1.45, 1.39, 38.001]], "species": ["In", "In", "In", "In", "In", "In", "In", "In", "In", "In", "Ga", "Ga", "O", "O", "O", "O", "O", "O", "Ga", "Ga", "Ga", "Ga", "O", "O", "O", "O", "O", "O", "Ga", "Ga", "Ga", "Ga", "O", "O", "O", "O", "O", "O", "Ga", "Ga", "Ga", "Ga", "O", "O", "O", "O", "O", "O", "Ga", "Ga", "Ga", "Ga", "O", "O", "O", "O", "O", "O", "Ga", "Ga", "Ga", "Ga", "O", "O", "O", "O", "O", "O", "Ga", "Ga", "Ga", "Ga", "O", "O", "O", "O", "O", "O", "Ga", "Ga", "Ga", "Ga", "O", "O", "O", "O", "O", "O", "Ga", "Ga", "Ga", "Ga", "O", "O", "O", "O", "O", "O", "Ga", "Ga", "In", "In", "In", "In", "In", "In", "In", "In", "In", "In", "In", "In", "In", "In", "In", "In", "In"], "cartesian_positions_angstrom": [[1.668, 0.734, -16.004], [0.827, 5.023, -15.958], [3.328, 6.873, -15.239], [4.204, 2.54, -15.288], [2.406, 4.276, -13.424], [5.084, -0.003, -13.459], [0.019, 2.886, -12.297], [2.424, 7.215, -12.306], [2.497, 1.429, -10.87], [4.979, 5.73, -10.859], [4.983, 2.876, -9.606], [2.501, 7.192, -9.608], [1.689, 0.125, -8.975], [1.762, 2.786, -8.977], [4.029, 1.393, -8.974], [1.541, 5.712, -8.973], [4.257, 7.1, -8.969], [4.183, 4.443, -8.964], [0.002, -0.003, -8.087], [2.492, 4.314, -8.086], [2.493, 1.436, -7.628], [4.986, 5.754, -7.622], [3.46, 0.004, -6.726], [0.767, 1.317, -6.728], [3.25, 2.989, -6.727], [0.76, 7.308, -6.723], [3.26, 5.634, -6.723], [0.968, 4.32, -6.725], [-0.0, 2.876, -5.895], [2.494, 7.193, -5.894], [4.985, -0.001, -5.295], [2.493, 4.316, -5.295], [1.735, 8.504, -4.48], [4.229, 1.565, -4.48], [1.514, 2.878, -4.48], [4.227, 4.187, -4.479], [1.737, 5.882, -4.478], [4.006, 7.196, -4.479], [2.492, 1.439, -3.657], [0.0, 5.755, -3.657], [0.0, 2.878, -3.064], [2.492, 7.194, -3.064], [0.757, 4.445, -2.24], [3.249, 2.75, -2.24], [0.979, 1.439, -2.24], [3.249, 0.128, -2.24], [0.757, 7.066, -2.24], [3.471, 5.755, -2.24], [2.492, 4.316, -1.417], [0.0, 0.0, -1.417], [2.492, 1.439, -0.823], [0.0, 5.755, -0.823], [4.228, 1.311, 0.0], [1.736, 3.006, 0.0], [4.005, 4.316, 0.0], [1.736, 5.627, 0.0], [4.228, 7.322, 0.0], [1.513, 8.633, 0.0], [0.0, 2.878, 0.823], [2.492, 7.194, 0.823], [2.492, 4.316, 1.417], [4.984, 8.633, 1.417], [3.249, 5.884, 2.24], [0.757, 4.188, 2.24], [3.471, 2.878, 2.24], [0.757, 1.567, 2.24], [3.249, 8.505, 2.24], [0.979, 7.194, 2.24], [0.0, 5.755, 3.064], [2.492, 1.439, 3.064], [0.0, 2.878, 3.657], [2.492, 7.194, 3.657], [1.736, 2.75, 4.479], [4.227, 4.445, 4.485], [1.514, 5.754, 4.483], [4.229, 7.066, 4.48], [1.735, 0.128, 4.481], [4.005, 1.438, 4.48], [2.491, 4.315, 5.298], [4.984, 8.633, 5.293], [0.001, 5.754, 5.896], [2.493, 1.439, 5.895], [3.457, 8.623, 6.723], [0.76, 1.328, 6.72], [0.767, 7.314, 6.729], [3.252, 5.644, 6.733], [3.258, 3.002, 6.727], [0.967, 4.311, 6.732], [2.49, 7.195, 7.63], [4.982, 2.878, 7.626], [4.984, -0.001, 8.081], [2.498, 4.326, 8.092], [4.26, 1.527, 8.951], [1.692, 8.514, 8.957], [4.03, 7.241, 8.994], [1.758, 5.847, 8.981], [1.548, 2.922, 8.986], [4.188, 4.191, 8.976], [2.515, 1.435, 9.597], [4.982, 5.754, 9.621], [2.481, 7.254, 10.866], [0.145, 2.908, 10.875], [2.854, 1.513, 12.263], [5.081, 5.848, 12.336], [2.432, 4.319, 13.36], [4.546, 8.355, 13.856], [1.586, 1.685, 14.982], [2.009, 7.013, 15.149], [4.808, 4.266, 15.169], [4.016, 1.791, 16.933], [1.632, 8.704, 17.868], [4.412, 6.7, 17.129], [2.137, 4.405, 17.228], [4.663, 4.358, 19.389], [2.328, 2.455, 19.823], [4.248, 8.656, 19.873], [1.919, 6.394, 19.97]]}}, {"contact_face": "(101)", "contact_strains_percent": [0.6, -5.2], "area_angstrom2": 64.5, "formula": "Ga54In37O81", "electron_barrier_eV": 1.45, "hole_barrier_eV": 3.18, "interface_energy_J_per_m2": 0.86, "k_mesh": [4, 4, 1], "largest_force_eV_per_angstrom": 0.111, "relaxation_settled": true, "thickest_mixed_layer_angstrom": 0.0, "contact_atoms": 37, "contact_atoms_over_3.6_angstrom_from_the_semiconductors": 26, "structure_from_the_learned_potential": {"lattice_angstrom": [[0.0, 8.633, 0.0], [-7.476, -4.317, 0.0], [-0.139, -3.504, 36.146]], "species": ["In", "In", "In", "In", "In", "In", "In", "In", "In", "In", "In", "In", "In", "In", "In", "Ga", "Ga", "Ga", "O", "O", "O", "O", "O", "O", "O", "O", "O", "Ga", "Ga", "Ga", "Ga", "Ga", "Ga", "O", "O", "O", "O", "O", "O", "O", "O", "O", "Ga", "Ga", "Ga", "Ga", "Ga", "Ga", "O", "O", "O", "O", "O", "O", "O", "O", "O", "Ga", "Ga", "Ga", "Ga", "Ga", "Ga", "O", "O", "O", "O", "O", "O", "O", "O", "O", "Ga", "Ga", "Ga", "Ga", "Ga", "Ga", "O", "O", "O", "O", "O", "O", "O", "O", "O", "Ga", "Ga", "Ga", "Ga", "Ga", "Ga", "O", "O", "O", "O", "O", "O", "O", "O", "O", "Ga", "Ga", "Ga", "Ga", "Ga", "Ga", "O", "O", "O", "O", "O", "O", "O", "O", "O", "Ga", "Ga", "Ga", "Ga", "Ga", "Ga", "O", "O", "O", "O", "O", "O", "O", "O", "O", "Ga", "Ga", "Ga", "Ga", "Ga", "Ga", "O", "O", "O", "O", "O", "O", "O", "O", "O", "Ga", "Ga", "Ga", "In", "In", "In", "In", "In", "In", "In", "In", "In", "In", "In", "In", "In", "In", "In", "In", "In", "In", "In", "In", "In", "In"], "cartesian_positions_angstrom": [[-2.568, 5.11, -15.709], [-1.646, 2.038, -14.69], [-3.602, -0.318, -15.611], [-8.072, 3.12, -14.992], [-6.908, 0.043, -15.138], [-5.682, 5.682, -15.021], [-4.864, 2.578, -15.095], [-7.35, -3.565, -12.471], [-3.266, 4.175, -12.796], [-4.383, -0.678, -12.707], [-1.486, 6.76, -12.171], [-0.176, 3.96, -12.189], [-5.634, 2.134, -12.175], [-2.532, 1.428, -10.754], [-4.982, 5.747, -10.68], [-0.022, 3.023, -9.605], [-2.355, 7.134, -9.601], [-5.098, 2.791, -9.582], [-0.941, 1.464, -9.059], [-3.284, 2.77, -9.045], [-5.771, 4.445, -9.039], [-5.728, -1.537, -9.052], [-3.451, 5.722, -9.048], [-3.249, 0.076, -9.054], [-0.673, 7.158, -8.929], [-0.875, 4.471, -8.93], [-5.924, 1.322, -8.927], [-0.004, 0.046, -8.099], [-2.524, 4.296, -8.094], [-4.951, -0.025, -8.098], [-7.476, 1.44, -7.703], [-2.492, 1.442, -7.607], [-4.985, 5.753, -7.588], [-6.713, -2.98, -6.777], [-4.029, 4.31, -6.776], [-4.208, -1.332, -6.781], [-6.706, 3.008, -6.74], [-1.741, 5.638, -6.739], [-1.753, 2.983, -6.74], [-1.525, 0.029, -6.745], [-6.502, -0.012, -6.739], [-4.197, 1.305, -6.742], [-0.008, 2.892, -5.896], [-2.475, -1.437, -5.896], [-4.991, 2.862, -5.895], [-4.997, -0.001, -5.296], [-7.469, -4.327, -5.295], [-2.487, 4.327, -5.294], [-3.252, -0.132, -4.504], [-0.752, 1.566, -4.502], [-3.472, 2.882, -4.502], [-5.735, 4.193, -4.499], [-3.256, 5.886, -4.499], [-5.96, -1.446, -4.5], [-0.756, 4.186, -4.491], [-5.74, 1.568, -4.491], [-0.98, 7.195, -4.492], [-2.492, 1.439, -3.657], [-4.984, -2.878, -3.657], [0.0, 5.755, -3.657], [0.0, 2.878, -3.064], [-2.492, -1.439, -3.064], [-4.984, 2.878, -3.064], [-6.72, 0.128, -2.24], [-1.736, 2.75, -2.24], [-6.498, -2.878, -2.24], [-1.736, 0.128, -2.24], [-4.228, -1.567, -2.24], [-1.513, 5.755, -2.24], [-4.228, 4.445, -2.24], [-6.72, 2.75, -2.24], [-4.005, 1.439, -2.24], [-4.984, 0.0, -1.417], [-7.476, -4.316, -1.417], [-2.492, 4.316, -1.417], [-2.492, 1.439, -0.823], [-4.984, 5.755, -0.823], [-7.476, 1.439, -0.823], [-0.757, 1.311, 0.0], [-5.741, -1.311, 0.0], [-0.979, 4.316, 0.0], [-3.249, 5.627, 0.0], [-0.757, 7.322, 0.0], [-3.471, 0.0, 0.0], [-5.741, 1.311, 0.0], [-3.249, 3.006, 0.0], [-5.963, 4.316, 0.0], [0.0, 2.878, 0.823], [-2.492, -1.439, 0.823], [-4.984, 2.878, 0.823], [-4.984, 0.0, 1.417], [-7.476, -4.316, 1.417], [-2.492, 4.316, 1.417], [-4.228, 1.567, 2.24], [-6.72, -0.128, 2.24], [-4.005, -1.439, 2.24], [-6.72, -2.75, 2.24], [-1.736, -0.128, 2.24], [-6.498, 2.878, 2.24], [-1.736, 5.884, 2.24], [-4.228, 4.188, 2.24], [-1.513, 2.878, 2.24], [-2.492, 1.439, 3.064], [-4.984, -2.878, 3.064], [0.0, 5.755, 3.064], [0.0, 2.878, 3.657], [-2.492, -1.439, 3.657], [-4.984, 2.878, 3.657], [-5.748, -1.571, 4.499], [-3.249, 0.131, 4.491], [-5.963, 1.434, 4.501], [-0.755, 7.065, 4.491], [-5.744, 4.449, 4.504], [-0.976, 1.446, 4.499], [-3.244, 2.75, 4.503], [-0.752, 4.44, 4.497], [-3.472, 5.754, 4.49], [-4.98, -0.012, 5.294], [-7.489, -4.315, 5.296], [-2.484, 4.327, 5.295], [-2.5, 1.426, 5.896], [-4.968, -2.879, 5.896], [-0.007, 5.77, 5.894], [-4.232, -1.32, 6.736], [-4.246, 1.337, 6.742], [-1.723, 5.624, 6.735], [-6.69, 3.011, 6.741], [-4.018, 4.286, 6.744], [-1.517, 0.012, 6.738], [-6.52, 0.007, 6.773], [-1.727, 2.978, 6.78], [-6.7, -2.987, 6.781], [-7.474, -1.436, 7.599], [-4.987, 2.877, 7.608], [-2.491, 7.193, 7.702], [-5.014, 0.026, 8.092], [-2.494, 4.271, 8.095], [-7.444, -4.295, 8.098], [-3.169, 5.791, 8.922], [-3.364, -0.148, 8.928], [-0.939, 7.307, 8.925], [-5.944, -1.403, 9.031], [-5.781, 1.545, 9.056], [-0.791, 4.181, 9.036], [-5.741, 4.231, 9.058], [-0.728, 1.535, 9.062], [-3.428, 2.851, 9.064], [-4.855, 5.818, 9.58], [-0.119, 5.833, 9.581], [-2.499, 1.294, 9.603], [-7.449, -1.429, 10.707], [-4.986, 2.895, 10.754], [-4.043, 6.127, 12.143], [-2.605, 0.325, 12.158], [-0.844, 6.381, 12.152], [-5.682, 0.386, 12.625], [-2.344, 3.505, 12.6], [-6.902, -3.818, 12.78], [-4.719, 6.218, 15.077], [-1.304, 5.736, 15.05], [-0.368, 2.661, 14.93], [-2.598, 0.069, 15.144], [-3.892, 3.113, 15.175], [-6.92, 3.804, 15.77], [-5.75, 0.632, 15.68], [-6.16, -2.787, 18.083], [-0.826, 7.581, 18.55], [-3.959, -0.496, 18.124], [-7.345, 0.198, 18.294], [-1.845, 2.011, 17.532], [-5.019, 2.67, 18.215], [-2.93, 5.137, 17.597]]}, "structure_relaxed_in_r2scan": {"lattice_angstrom": [[0.0, 8.633, 0.0], [-7.476, -4.317, 0.0], [0.585, -3.674, 35.984]], "species": ["In", "In", "In", "In", "In", "In", "In", "In", "In", "In", "In", "In", "In", "In", "In", "Ga", "Ga", "Ga", "O", "O", "O", "O", "O", "O", "O", "O", "O", "Ga", "Ga", "Ga", "Ga", "Ga", "Ga", "O", "O", "O", "O", "O", "O", "O", "O", "O", "Ga", "Ga", "Ga", "Ga", "Ga", "Ga", "O", "O", "O", "O", "O", "O", "O", "O", "O", "Ga", "Ga", "Ga", "Ga", "Ga", "Ga", "O", "O", "O", "O", "O", "O", "O", "O", "O", "Ga", "Ga", "Ga", "Ga", "Ga", "Ga", "O", "O", "O", "O", "O", "O", "O", "O", "O", "Ga", "Ga", "Ga", "Ga", "Ga", "Ga", "O", "O", "O", "O", "O", "O", "O", "O", "O", "Ga", "Ga", "Ga", "Ga", "Ga", "Ga", "O", "O", "O", "O", "O", "O", "O", "O", "O", "Ga", "Ga", "Ga", "Ga", "Ga", "Ga", "O", "O", "O", "O", "O", "O", "O", "O", "O", "Ga", "Ga", "Ga", "Ga", "Ga", "Ga", "O", "O", "O", "O", "O", "O", "O", "O", "O", "Ga", "Ga", "Ga", "In", "In", "In", "In", "In", "In", "In", "In", "In", "In", "In", "In", "In", "In", "In", "In", "In", "In", "In", "In", "In", "In"], "cartesian_positions_angstrom": [[-2.499, 5.639, -15.26], [-1.339, 2.409, -14.764], [-3.427, 0.044, -15.444], [-7.789, 3.525, -15.047], [-6.744, 0.419, -15.309], [-5.548, 6.1, -14.764], [-4.743, 2.866, -14.81], [-7.408, -3.566, -12.394], [-3.136, 3.946, -12.546], [-4.4, -0.411, -12.591], [-1.652, 6.729, -12.317], [-0.087, 3.987, -12.214], [-5.93, 2.268, -12.106], [-2.528, 1.429, -10.724], [-4.942, 5.752, -10.723], [-0.006, 3.013, -9.631], [-2.349, 7.127, -9.645], [-5.109, 2.81, -9.59], [-0.946, 1.474, -9.014], [-3.299, 2.769, -9.002], [-5.77, 4.455, -8.992], [-5.718, -1.537, -9.026], [-3.441, 5.728, -9.008], [-3.24, 0.072, -9.023], [-0.686, 7.16, -8.913], [-0.861, 4.448, -8.911], [-5.916, 1.335, -8.898], [-0.005, 0.046, -8.086], [-2.52, 4.299, -8.084], [-4.946, -0.028, -8.09], [-7.476, 1.438, -7.707], [-2.492, 1.442, -7.605], [-4.984, 5.75, -7.602], [-6.709, -2.984, -6.742], [-4.025, 4.315, -6.739], [-4.216, -1.334, -6.749], [-6.713, 3.005, -6.715], [-1.733, 5.634, -6.713], [-1.76, 2.983, -6.71], [-1.523, 0.035, -6.716], [-6.501, -0.01, -6.716], [-4.191, 1.298, -6.713], [-0.008, 2.891, -5.897], [-2.475, -1.438, -5.9], [-4.991, 2.861, -5.897], [-4.995, -0.002, -5.297], [-7.467, -4.323, -5.296], [-2.488, 4.328, -5.294], [-3.254, -0.136, -4.48], [-0.75, 1.566, -4.48], [-3.473, 2.887, -4.478], [-5.736, 4.189, -4.478], [-3.252, 5.886, -4.478], [-5.961, -1.44, -4.476], [-0.761, 4.182, -4.467], [-5.734, 1.566, -4.468], [-0.98, 7.203, -4.469], [-2.492, 1.439, -3.657], [-4.984, -2.878, -3.657], [0.0, 5.755, -3.657], [0.0, 2.878, -3.064], [-2.492, -1.439, -3.064], [-4.984, 2.878, -3.064], [-6.72, 0.128, -2.24], [-1.736, 2.75, -2.24], [-6.498, -2.878, -2.24], [-1.736, 0.128, -2.24], [-4.228, -1.567, -2.24], [-1.513, 5.755, -2.24], [-4.228, 4.445, -2.24], [-6.72, 2.75, -2.24], [-4.005, 1.439, -2.24], [-4.984, 0.0, -1.417], [-7.476, -4.316, -1.417], [-2.492, 4.316, -1.417], [-2.492, 1.439, -0.823], [-4.984, 5.755, -0.823], [-7.476, 1.439, -0.823], [-0.757, 1.311, 0.0], [-5.741, -1.311, 0.0], [-0.979, 4.316, 0.0], [-3.249, 5.627, 0.0], [-0.757, 7.322, 0.0], [-3.471, 0.0, 0.0], [-5.741, 1.311, 0.0], [-3.249, 3.006, 0.0], [-5.963, 4.316, 0.0], [0.0, 2.878, 0.823], [-2.492, -1.439, 0.823], [-4.984, 2.878, 0.823], [-4.984, 0.0, 1.417], [-7.476, -4.316, 1.417], [-2.492, 4.316, 1.417], [-4.228, 1.567, 2.24], [-6.72, -0.128, 2.24], [-4.005, -1.439, 2.24], [-6.72, -2.75, 2.24], [-1.736, -0.128, 2.24], [-6.498, 2.878, 2.24], [-1.736, 5.884, 2.24], [-4.228, 4.188, 2.24], [-1.513, 2.878, 2.24], [-2.492, 1.439, 3.064], [-4.984, -2.878, 3.064], [0.0, 5.755, 3.064], [0.0, 2.878, 3.657], [-2.492, -1.439, 3.657], [-4.984, 2.878, 3.657], [-5.744, -1.57, 4.475], [-3.255, 0.135, 4.469], [-5.964, 1.431, 4.476], [-0.749, 7.068, 4.469], [-5.749, 4.451, 4.479], [-0.98, 1.444, 4.476], [-3.239, 2.753, 4.478], [-0.754, 4.443, 4.473], [-3.474, 5.747, 4.468], [-4.984, -0.013, 5.295], [-7.49, -4.311, 5.297], [-2.482, 4.326, 5.296], [-2.505, 1.427, 5.898], [-4.969, -2.883, 5.898], [-0.004, 5.772, 5.897], [-4.23, -1.317, 6.703], [-4.256, 1.342, 6.718], [-1.729, 5.627, 6.699], [-6.682, 3.018, 6.714], [-4.02, 4.275, 6.718], [-1.518, 0.006, 6.707], [-6.518, 0.003, 6.741], [-1.728, 2.983, 6.749], [-6.707, -2.985, 6.75], [-7.476, -1.435, 7.606], [-4.989, 2.878, 7.619], [-2.492, 7.193, 7.694], [-5.018, 0.028, 8.084], [-2.496, 4.27, 8.086], [-7.444, -4.294, 8.089], [-3.188, 5.794, 8.885], [-3.357, -0.137, 8.891], [-0.932, 7.289, 8.889], [-5.947, -1.4, 8.996], [-5.785, 1.551, 9.032], [-0.792, 4.182, 8.992], [-5.741, 4.234, 9.041], [-0.736, 1.535, 9.019], [-3.435, 2.853, 9.048], [-4.857, 5.829, 9.595], [-0.131, 5.825, 9.612], [-2.499, 1.289, 9.623], [-7.459, -1.43, 10.728], [-4.999, 2.886, 10.756], [-4.076, 6.245, 12.118], [-2.527, 0.401, 12.172], [-0.878, 6.407, 12.144], [-5.68, 0.372, 12.696], [-2.268, 3.614, 12.624], [-6.931, -3.815, 12.8], [-4.383, 6.314, 15.019], [-1.028, 5.688, 15.043], [-0.203, 2.657, 14.977], [-2.304, 0.125, 15.11], [-3.641, 3.11, 15.194], [-6.6, 3.703, 15.61], [-5.38, 0.58, 15.742], [-6.2, -2.663, 17.672], [-0.851, 7.515, 18.207], [-3.92, -0.53, 18.254], [-7.488, 0.186, 17.954], [-1.949, 1.926, 17.667], [-5.106, 2.606, 18.24], [-3.047, 5.1, 17.561]]}}, {"contact_face": "(101)", "contact_strains_percent": [0.6, -5.2], "area_angstrom2": 64.5, "formula": "Ga54In37O81", "electron_barrier_eV": 1.35, "hole_barrier_eV": 3.27, "interface_energy_J_per_m2": 0.88, "k_mesh": [4, 4, 1], "largest_force_eV_per_angstrom": 0.084, "relaxation_settled": true, "thickest_mixed_layer_angstrom": 0.0, "contact_atoms": 37, "contact_atoms_over_3.6_angstrom_from_the_semiconductors": 26, "structure_from_the_learned_potential": {"lattice_angstrom": [[0.0, 8.633, 0.0], [-7.476, -4.317, 0.0], [-3.516, -0.796, 36.007]], "species": ["In", "In", "In", "In", "In", "In", "In", "In", "In", "In", "In", "In", "In", "In", "In", "Ga", "Ga", "Ga", "O", "O", "O", "O", "O", "O", "O", "O", "O", "Ga", "Ga", "Ga", "Ga", "Ga", "Ga", "O", "O", "O", "O", "O", "O", "O", "O", "O", "Ga", "Ga", "Ga", "Ga", "Ga", "Ga", "O", "O", "O", "O", "O", "O", "O", "O", "O", "Ga", "Ga", "Ga", "Ga", "Ga", "Ga", "O", "O", "O", "O", "O", "O", "O", "O", "O", "Ga", "Ga", "Ga", "Ga", "Ga", "Ga", "O", "O", "O", "O", "O", "O", "O", "O", "O", "Ga", "Ga", "Ga", "Ga", "Ga", "Ga", "O", "O", "O", "O", "O", "O", "O", "O", "O", "Ga", "Ga", "Ga", "Ga", "Ga", "Ga", "O", "O", "O", "O", "O", "O", "O", "O", "O", "Ga", "Ga", "Ga", "Ga", "Ga", "Ga", "O", "O", "O", "O", "O", "O", "O", "O", "O", "Ga", "Ga", "Ga", "Ga", "Ga", "Ga", "O", "O", "O", "O", "O", "O", "O", "O", "O", "Ga", "Ga", "Ga", "In", "In", "In", "In", "In", "In", "In", "In", "In", "In", "In", "In", "In", "In", "In", "In", "In", "In", "In", "In", "In", "In"], "cartesian_positions_angstrom": [[-0.641, 8.152, -15.471], [-3.789, 0.116, -15.385], [-1.793, 2.541, -15.295], [-6.03, -2.265, -15.244], [-2.836, 5.723, -15.114], [-4.987, 3.255, -15.1], [-7.17, 0.789, -15.14], [-5.076, 0.718, -12.677], [-1.655, 3.839, -12.546], [-0.672, -0.364, -12.475], [-3.322, 6.602, -12.221], [-4.903, 3.829, -12.164], [-6.435, -2.068, -12.204], [-2.515, 1.426, -10.712], [-7.47, 1.462, -10.697], [-7.343, -1.519, -9.616], [-2.623, 7.11, -9.598], [-4.981, 3.033, -9.587], [-0.743, 4.391, -9.069], [-3.297, 0.128, -9.052], [-5.924, 1.474, -9.054], [-0.962, 1.399, -9.047], [-0.808, 7.08, -9.043], [-3.217, 2.77, -9.028], [-3.432, 5.632, -8.936], [-5.662, -1.478, -8.944], [-5.863, 4.468, -8.926], [-4.991, 0.038, -8.101], [-2.447, 4.295, -8.099], [-0.038, -0.02, -8.095], [-4.985, 5.752, -7.707], [-2.493, 1.442, -7.6], [-7.474, 1.441, -7.588], [-4.223, 1.333, -6.778], [-1.542, -0.007, -6.78], [-1.711, 2.989, -6.779], [-4.216, -1.313, -6.747], [-4.008, 4.304, -6.74], [-1.705, 5.623, -6.744], [-6.726, -2.996, -6.738], [-6.508, 0.024, -6.745], [-6.737, 2.983, -6.738], [0.016, 2.875, -5.896], [-2.502, -1.451, -5.897], [-4.989, 2.892, -5.895], [-4.977, -0.009, -5.296], [-7.471, -4.306, -5.294], [-2.504, 4.314, -5.296], [-3.244, -0.124, -4.501], [-0.764, 1.568, -4.498], [-3.468, 2.87, -4.5], [-5.739, 4.186, -4.491], [-3.248, 5.885, -4.493], [-5.963, -1.439, -4.493], [-0.759, 4.185, -4.504], [-5.737, 1.566, -4.504], [-0.98, 7.198, -4.504], [-2.492, 1.439, -3.657], [-4.984, -2.878, -3.657], [0.0, 5.755, -3.657], [0.0, 2.878, -3.064], [-2.492, -1.439, -3.064], [-4.984, 2.878, -3.064], [-6.72, 0.128, -2.24], [-1.736, 2.75, -2.24], [-6.498, -2.878, -2.24], [-1.736, 0.128, -2.24], [-4.228, -1.567, -2.24], [-1.513, 5.755, -2.24], [-4.228, 4.445, -2.24], [-6.72, 2.75, -2.24], [-4.005, 1.439, -2.24], [-4.984, 0.0, -1.417], [-7.476, -4.316, -1.417], [-2.492, 4.316, -1.417], [-2.492, 1.439, -0.823], [-4.984, 5.755, -0.823], [-7.476, 1.439, -0.823], [-0.757, 1.311, 0.0], [-5.741, -1.311, 0.0], [-0.979, 4.316, 0.0], [-3.249, 5.627, 0.0], [-0.757, 7.322, 0.0], [-3.471, 0.0, 0.0], [-5.741, 1.311, 0.0], [-3.249, 3.006, 0.0], [-5.963, 4.316, 0.0], [0.0, 2.878, 0.823], [-2.492, -1.439, 0.823], [-4.984, 2.878, 0.823], [-4.984, 0.0, 1.417], [-7.476, -4.316, 1.417], [-2.492, 4.316, 1.417], [-4.228, 1.567, 2.24], [-6.72, -0.128, 2.24], [-4.005, -1.439, 2.24], [-6.72, -2.75, 2.24], [-1.736, -0.128, 2.24], [-6.498, 2.878, 2.24], [-1.736, 5.884, 2.24], [-4.228, 4.188, 2.24], [-1.513, 2.878, 2.24], [-2.492, 1.439, 3.064], [-4.984, -2.878, 3.064], [0.0, 5.755, 3.064], [0.0, 2.878, 3.657], [-2.492, -1.439, 3.657], [-4.984, 2.878, 3.657], [-5.748, -1.57, 4.499], [-3.248, 0.131, 4.492], [-5.964, 1.435, 4.502], [-0.756, 7.065, 4.491], [-5.744, 4.449, 4.504], [-0.976, 1.446, 4.501], [-3.244, 2.75, 4.504], [-0.752, 4.44, 4.498], [-3.472, 5.755, 4.491], [-4.98, -0.011, 5.294], [-7.488, -4.316, 5.297], [-2.485, 4.327, 5.295], [-2.5, 1.426, 5.897], [-4.968, -2.878, 5.896], [-0.008, 5.77, 5.895], [-6.695, 3.011, 6.742], [-1.721, 5.625, 6.737], [-4.233, -1.318, 6.738], [-4.245, 1.338, 6.742], [-4.018, 4.284, 6.741], [-1.519, 0.012, 6.745], [-6.522, 0.008, 6.773], [-6.7, -2.987, 6.781], [-1.727, 2.979, 6.781], [-7.473, -1.436, 7.594], [-4.99, 2.878, 7.604], [-2.492, 7.194, 7.704], [-5.015, 0.027, 8.093], [-2.495, 4.271, 8.096], [-7.446, -4.293, 8.1], [-3.17, 5.794, 8.916], [-3.369, -0.15, 8.938], [-0.944, 7.314, 8.939], [-5.946, -1.404, 9.03], [-5.787, 1.551, 9.046], [-0.792, 4.192, 9.039], [-5.74, 4.233, 9.051], [-3.427, 2.849, 9.067], [-0.734, 1.541, 9.06], [-4.853, 5.821, 9.581], [-0.122, 5.843, 9.593], [-2.501, 1.29, 9.614], [-7.466, -1.416, 10.694], [-4.999, 2.895, 10.742], [-3.984, 6.062, 12.137], [-2.544, 0.26, 12.189], [-0.763, 6.314, 12.25], [-5.607, 0.279, 12.476], [-2.408, 3.386, 12.58], [-6.889, -3.749, 12.66], [-4.617, 5.698, 15.059], [-1.375, 5.124, 15.106], [-6.748, 3.136, 15.204], [-0.466, 2.099, 15.194], [-3.677, 2.624, 15.29], [-2.49, -0.43, 15.185], [-5.692, 0.079, 15.469], [-0.651, 0.069, 17.949], [-1.743, 3.163, 18.034], [-3.816, 0.678, 17.999], [-5.998, -1.894, 17.912], [-2.757, 6.186, 17.907], [-4.926, 3.767, 18.081], [-7.112, 1.35, 18.04]]}, "structure_relaxed_in_r2scan": {"lattice_angstrom": [[0.0, 8.633, 0.0], [-7.476, -4.317, 0.0], [-3.607, -0.724, 35.881]], "species": ["In", "In", "In", "In", "In", "In", "In", "In", "In", "In", "In", "In", "In", "In", "In", "Ga", "Ga", "Ga", "O", "O", "O", "O", "O", "O", "O", "O", "O", "Ga", "Ga", "Ga", "Ga", "Ga", "Ga", "O", "O", "O", "O", "O", "O", "O", "O", "O", "Ga", "Ga", "Ga", "Ga", "Ga", "Ga", "O", "O", "O", "O", "O", "O", "O", "O", "O", "Ga", "Ga", "Ga", "Ga", "Ga", "Ga", "O", "O", "O", "O", "O", "O", "O", "O", "O", "Ga", "Ga", "Ga", "Ga", "Ga", "Ga", "O", "O", "O", "O", "O", "O", "O", "O", "O", "Ga", "Ga", "Ga", "Ga", "Ga", "Ga", "O", "O", "O", "O", "O", "O", "O", "O", "O", "Ga", "Ga", "Ga", "Ga", "Ga", "Ga", "O", "O", "O", "O", "O", "O", "O", "O", "O", "Ga", "Ga", "Ga", "Ga", "Ga", "Ga", "O", "O", "O", "O", "O", "O", "O", "O", "O", "Ga", "Ga", "Ga", "Ga", "Ga", "Ga", "O", "O", "O", "O", "O", "O", "O", "O", "O", "Ga", "Ga", "Ga", "In", "In", "In", "In", "In", "In", "In", "In", "In", "In", "In", "In", "In", "In", "In", "In", "In", "In", "In", "In", "In", "In"], "cartesian_positions_angstrom": [[0.121, 7.671, -15.647], [-3.159, -0.075, -15.002], [-1.077, 2.224, -14.969], [-5.386, -2.524, -15.264], [-2.256, 5.536, -14.955], [-4.414, 3.119, -14.831], [-6.564, 0.408, -15.166], [-4.912, 0.889, -12.641], [-1.844, 3.904, -12.42], [-0.543, -0.145, -12.819], [-3.171, 6.85, -12.244], [-4.981, 4.083, -12.063], [-6.385, -1.742, -12.222], [-2.47, 1.409, -10.721], [-7.475, 1.477, -10.736], [-7.339, -1.5, -9.638], [-2.62, 7.105, -9.613], [-4.99, 3.023, -9.592], [-0.741, 4.397, -9.016], [-3.284, 0.123, -9.004], [-5.924, 1.463, -9.022], [-0.945, 1.404, -9.023], [-0.8, 7.091, -9.026], [-3.229, 2.774, -8.996], [-3.424, 5.644, -8.9], [-5.673, -1.482, -8.905], [-5.848, 4.456, -8.875], [-4.986, 0.035, -8.086], [-2.447, 4.293, -8.085], [-0.035, -0.02, -8.079], [-4.981, 5.755, -7.694], [-2.496, 1.44, -7.605], [-7.475, 1.436, -7.606], [-4.223, 1.33, -6.75], [-1.537, -0.0, -6.754], [-1.719, 2.982, -6.75], [-4.219, -1.315, -6.713], [-4.007, 4.31, -6.71], [-1.7, 5.623, -6.716], [-6.722, -3.0, -6.707], [-6.506, 0.032, -6.713], [-6.743, 2.976, -6.713], [0.016, 2.878, -5.898], [-2.497, -1.452, -5.898], [-4.993, 2.89, -5.897], [-4.977, -0.007, -5.296], [-7.472, -4.306, -5.294], [-2.504, 4.313, -5.297], [-3.248, -0.126, -4.477], [-0.76, 1.568, -4.476], [-3.47, 2.873, -4.477], [-5.744, 4.184, -4.47], [-3.243, 5.884, -4.473], [-5.965, -1.434, -4.472], [-0.76, 4.183, -4.483], [-5.735, 1.568, -4.482], [-0.982, 7.2, -4.484], [-2.492, 1.439, -3.657], [-4.984, -2.878, -3.657], [0.0, 5.755, -3.657], [0.0, 2.878, -3.064], [-2.492, -1.439, -3.064], [-4.984, 2.878, -3.064], [-6.72, 0.128, -2.24], [-1.736, 2.75, -2.24], [-6.498, -2.878, -2.24], [-1.736, 0.128, -2.24], [-4.228, -1.567, -2.24], [-1.513, 5.755, -2.24], [-4.228, 4.445, -2.24], [-6.72, 2.75, -2.24], [-4.005, 1.439, -2.24], [-4.984, 0.0, -1.417], [-7.476, -4.316, -1.417], [-2.492, 4.316, -1.417], [-2.492, 1.439, -0.823], [-4.984, 5.755, -0.823], [-7.476, 1.439, -0.823], [-0.757, 1.311, 0.0], [-5.741, -1.311, 0.0], [-0.979, 4.316, 0.0], [-3.249, 5.627, 0.0], [-0.757, 7.322, 0.0], [-3.471, 0.0, 0.0], [-5.741, 1.311, 0.0], [-3.249, 3.006, 0.0], [-5.963, 4.316, 0.0], [0.0, 2.878, 0.823], [-2.492, -1.439, 0.823], [-4.984, 2.878, 0.823], [-4.984, 0.0, 1.417], [-7.476, -4.316, 1.417], [-2.492, 4.316, 1.417], [-4.228, 1.567, 2.24], [-6.72, -0.128, 2.24], [-4.005, -1.439, 2.24], [-6.72, -2.75, 2.24], [-1.736, -0.128, 2.24], [-6.498, 2.878, 2.24], [-1.736, 5.884, 2.24], [-4.228, 4.188, 2.24], [-1.513, 2.878, 2.24], [-2.492, 1.439, 3.064], [-4.984, -2.878, 3.064], [0.0, 5.755, 3.064], [0.0, 2.878, 3.657], [-2.492, -1.439, 3.657], [-4.984, 2.878, 3.657], [-5.746, -1.571, 4.479], [-3.251, 0.133, 4.472], [-5.965, 1.432, 4.483], [-0.75, 7.07, 4.469], [-5.745, 4.451, 4.483], [-0.977, 1.442, 4.478], [-3.241, 2.752, 4.482], [-0.752, 4.441, 4.479], [-3.474, 5.75, 4.472], [-4.981, -0.014, 5.295], [-7.488, -4.313, 5.297], [-2.482, 4.327, 5.298], [-2.501, 1.428, 5.895], [-4.968, -2.88, 5.899], [-0.007, 5.772, 5.896], [-6.685, 3.015, 6.715], [-1.727, 5.628, 6.71], [-4.229, -1.317, 6.71], [-4.25, 1.338, 6.716], [-4.017, 4.281, 6.722], [-1.517, 0.011, 6.713], [-6.52, 0.008, 6.748], [-6.703, -2.985, 6.756], [-1.727, 2.98, 6.754], [-7.475, -1.434, 7.606], [-4.987, 2.876, 7.606], [-2.489, 7.194, 7.692], [-5.017, 0.026, 8.081], [-2.493, 4.27, 8.086], [-7.441, -4.294, 8.085], [-3.181, 5.794, 8.881], [-3.357, -0.137, 8.893], [-0.933, 7.297, 8.893], [-5.943, -1.396, 9.012], [-5.784, 1.549, 9.021], [-0.79, 4.189, 8.998], [-5.73, 4.241, 9.015], [-3.431, 2.846, 9.04], [-0.731, 1.54, 9.014], [-4.847, 5.831, 9.606], [-0.128, 5.837, 9.615], [-2.492, 1.29, 9.61], [-7.46, -1.414, 10.733], [-5.02, 2.898, 10.729], [-4.061, 6.138, 12.158], [-2.517, 0.249, 12.124], [-0.767, 6.25, 12.218], [-5.538, 0.397, 12.759], [-2.496, 3.428, 12.566], [-6.941, -3.849, 12.614], [-4.809, 5.445, 14.944], [-1.359, 4.915, 14.992], [-6.749, 2.803, 14.997], [-0.576, 1.875, 15.05], [-3.726, 2.521, 15.339], [-2.79, -0.532, 15.058], [-5.842, -0.196, 15.738], [-0.732, -0.19, 17.564], [-1.663, 2.919, 17.875], [-3.859, 0.477, 18.02], [-6.082, -2.14, 18.108], [-2.863, 5.851, 17.463], [-4.978, 3.485, 18.227], [-7.172, 1.21, 18.318]]}}], "notes_on_the_results": {"notes": ["the learned potential has this contact's own cell up to 4% from r²SCAN's, so its choice of cells, and the strain energy that the interface energy rests on, are less sure"]}, "run_times": ["structure search with the learned potential PET-MAD, 3 runs (117 to 172 atoms): 543 to 937 s each on 16 vCPUs (AMD EPYC).", "r²SCAN relaxation in our DFT code, 3 runs (117 to 172 atoms): 232 to 752 s each on 16 vCPUs (AMD EPYC).", "r²SCAN single point in our DFT code (117 atoms): 621 s on 16 vCPUs (Intel Xeon).", "r²SCAN single point in our DFT code, 2 runs (172 atoms): 202 to 257 s each on 16 vCPUs (AMD EPYC)."]}